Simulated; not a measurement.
{"subject": "a clean grain boundary", "material": "Ir (fcc)", "boundary": "Σ7 (321)[-111] symmetric tilt boundary", "method": "Plane-wave PAW DFT in our DFT code, at 0 K, without vibrations or spin–orbit coupling. The cell is a periodic bicrystal of 48 atoms, with two equivalent boundaries about 13 Å apart. r²SCAN relaxed its atoms (to 0.01 eV/Å, from a shaken start in place of the program's test for saddles) and its third vector, with the other two held at r²SCAN's bulk lattice. The boundary's energy is the bicrystal's excess over the perfect crystal, on the same k-points in the plane. The work of separation is the energy to part one boundary into two faces in the same repeat, so it has no plastic work and no larger reconstruction. The faces are as the cut leaves them, and may keep part of the boundary. r²SCAN relaxed the faces on a coarser mesh, and their energy is on the bicrystal's. The values in PBEsol and RPBE are single points on r²SCAN's structures, scaled evenly to each method's own bulk volume. The bicrystal's mesh has 120 k-points, a Gaussian smearing of 0.15 eV is extrapolated to none, and the smooth cutoff's middle is 570 eV in r²SCAN, 450 eV in PBEsol and 450 eV in RPBE. The search for lower electronic states was on for these energies.", "search": "Potentials only proposed the structures. 1,725 trials, many with annealing, varied the grains' slide and the boundary's number of atoms, in repeats of up to 3 coincidence cells. Most ran on the learned potential NEP89, and the learned potential PET-MAD ranked the best. The first two searches, which were independent, ended on the same energy. No other form came close on the potential, and r²SCAN relaxed this one. The cut is the weakest that the potential found among 34 flat and wavy ones.", "lab_check": "This sort missed its lab check, of clean boundaries in metals. The median of three of our higher-energy boundaries stood for a polycrystal. The energies were measured hot, and ours are at 0 K. Works of separation are unchecked.", "our_tests": "These are of samples from all our crystals. Of 62 boundaries searched again, about three times as long and from other seeds, 4 fell by 3 to 5% in energy and no other by over 1%. In 30, grains 1.7 times as thick changed the energy by 1.3% on average (at most 6.5%), and the excess volume by 0.03 Å (10% of its mean). Relaxing 13 again, with no symmetry and the program's own tolerances and test for saddles, left 12 within 0.5%, while one grain of the other transformed. On six, VASP's r²SCAN was within 3% of our DFT code's in the work of separation, and in the energy within 4%, or 0.003 J/m² for a twin of 0.02.", "geometry": {"relation": "The upper grain is the lower one turned by 180° about the boundary's normal.", "disorientation_deg": 38.2, "lower_grain's_directions": {"x": "[-111]", "y": "[1-45]"}, "r²SCAN_lattice_constants_A": [3.845, 3.845, 3.845], "in_series": ["symmetric tilt about [-111], at 38.2° (the tilt angle, which is 0° on (110))", "symmetric tilt about [11-2], at 135.6° (the tilt angle, which is 0° on (1-10))"]}, "boundary_energy_J_m2": {"r²SCAN": 1.521, "PBEsol": 1.681, "RPBE": 1.406}, "work_of_separation_J_m2": {"r²SCAN": 4.77, "PBEsol": 5.04, "RPBE": 3.86}, "agreement": "The methods agree on the sign of the boundary's energy, and span 18% of r²SCAN's value. The methods agree on the sign of the work of separation, and span 25% of r²SCAN's value.", "r²SCAN_form": {"about": "A bond joins atoms within 3.28 Å. An atom is disturbed if its nearest shells, of twelve or more atoms, lie, as a root mean square, over a tenth of the shortest bond from their places in either grain. A hole's radius is the distance from its middle to the nearest nucleus. Counts are for one boundary.", "excess_volume_A3_per_A2": 0.28, "repeat_in_coincidence_cells": 1, "repeat's_area_A2": 27.7, "the_boundary's_plane_is": "a glide plane", "disturbed_atoms_per_nm2": 36.2, "net_bonds_missing_per_nm2": 28.9, "bonds_cut_in_separation_per_nm2": 28.9, "shortest_distances_A": {"bicrystal": {"Ir–Ir": 2.52}, "bulk": {"Ir–Ir": 2.72}}, "roomiest_hole's_radius_A": {"bicrystal": 2.17, "bulk": 1.92}}, "r²SCAN_sites": {"about": "The 5 most disturbed of the boundary's unlike sites, and then the bulk's.", "columns": ["element", "height_over_the_boundary_A", "in_each_repeat", "bonds", "shortest_bond_A", "mean_bond_A", "voronoi_volume_A3", "bader_charge_e"], "rows": [["Ir", 0.54, 2, 9, 2.52, 2.62, 14.7, -0.02], ["Ir", 0.89, 2, 10, 2.52, 2.72, 15.6, 0.03], ["Ir", 1.4, 2, 11, 2.58, 2.73, 15.2, -0.04], ["Ir", 1.96, 2, 11, 2.66, 2.73, 15.1, 0.01], ["Ir", 2.47, 2, 11, 2.63, 2.7, 14.7, 0.0], ["Ir", "bulk", null, 12, 2.72, 2.72, 14.2, 0.0]]}, "r²SCAN_structure": {"about": "The relaxed bicrystal, in Cartesian Å. One boundary lies at z = 12.62, and the other at about 0.", "cell": [[4.44, 4.153, 0.0], [-2.22, 4.153, 0.0], [0.0, 0.0, 25.233]], "atoms": ["Ir 1.60 5.79 0.54", "Ir 1.78 3.28 0.89", "Ir -0.58 4.53 1.40", "Ir -0.59 1.93 1.96", "Ir 1.67 7.56 2.47", "Ir 1.66 4.89 2.97", "Ir 1.66 2.22 3.47", "Ir -0.55 3.71 4.00", "Ir 3.88 5.19 4.50", "Ir 1.67 6.67 5.04", "Ir 1.67 3.99 5.55", "Ir -0.56 5.48 6.03", "Ir -0.55 2.82 6.58", "Ir 3.88 4.31 7.07", "Ir 1.66 5.79 7.57", "Ir 1.67 3.12 8.11", "Ir -0.56 4.60 8.62", "Ir -0.55 1.94 9.14", "Ir 1.67 7.57 9.64", "Ir 1.66 4.90 10.14", "Ir 1.70 2.23 10.66", "Ir -0.53 3.78 11.21", "Ir 3.77 5.03 11.73", "Ir 1.73 6.67 12.08", "Ir 0.62 2.51 13.15", "Ir 0.44 5.03 13.50", "Ir 2.80 3.78 14.02", "Ir 2.81 6.38 14.58", "Ir 0.55 0.74 15.09", "Ir 0.56 3.42 15.59", "Ir 0.56 6.09 16.09", "Ir 2.77 4.60 16.61", "Ir -1.66 3.12 17.12", "Ir 0.55 1.64 17.66", "Ir 0.55 4.31 18.17", "Ir 2.78 2.82 18.65", "Ir 2.77 5.48 19.20", "Ir -1.66 3.99 19.68", "Ir 0.56 2.51 20.19", "Ir 0.55 5.19 20.73", "Ir 2.78 3.71 21.23", "Ir 2.77 6.37 21.76", "Ir 0.55 0.73 22.26", "Ir 0.56 3.41 22.76", "Ir 0.52 6.08 23.27", "Ir 2.75 4.53 23.83", "Ir -1.55 3.28 24.35", "Ir 0.49 1.64 24.70"]}, "run_times": ["search for the boundary's low forms, on the learned potential NEP89 (in LAMMPS) and the learned potential PET-MAD, 2 runs: 455 to 504 s each on 16 vCPUs (AMD EPYC).", "r²SCAN relaxation of the bulk, in our DFT code (1 atoms): 14 s on 16 vCPUs (AMD EPYC).", "r²SCAN relaxation of one form of the boundary, with single points of it and of the perfect crystal, in our DFT code (48 atoms): 194 s on 16 vCPUs (AMD EPYC).", "search for the boundary's lowest vacancy and self-interstitial, on the search's potentials (144 atoms): 115 s on 16 vCPUs (AMD EPYC).", "r²SCAN relaxation of the boundary's supercell, in our DFT code, 2 runs (144 atoms): 66 to 258 s each on 16 vCPUs (AMD EPYC).", "search for the weakest cut, on the learned potential PET-MAD (48 atoms): 37 s on 16 vCPUs (Intel Xeon).", "r²SCAN relaxation and single point of the cleaved cell, in our DFT code (48 atoms): 1,038 s on 16 vCPUs (AMD EPYC).", "r²SCAN single points of the bicrystal and the perfect crystal, in our DFT code (48 atoms): 830 s on 16 vCPUs (AMD EPYC).", "PBEsol relaxation of the bulk, in our DFT code (1 atoms): 16 s on 16 vCPUs (AMD EPYC).", "PBEsol single points of the bicrystal and the perfect crystal, in our DFT code (48 atoms): 276 s on 16 vCPUs (AMD EPYC).", "PBEsol single point of the cleaved cell, in our DFT code (48 atoms): 370 s on 16 vCPUs (AMD EPYC).", "RPBE relaxation of the bulk, in our DFT code (1 atoms): 12 s on 16 vCPUs (AMD EPYC).", "RPBE single points of the bicrystal and the perfect crystal, in our DFT code (48 atoms): 251 s on 16 vCPUs (AMD EPYC).", "RPBE single point of the cleaved cell, in our DFT code (48 atoms): 414 s on 16 vCPUs (AMD EPYC)."]}